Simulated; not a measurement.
{"series": "IrF6* → IrF5* + F* on IrSi(011)", "what_changes": "the layer that covers the face", "about": "These values are gathered from the members' own records, and the series may have further members that aren't given here. A pair of members is compared in the methods that have both. The methods disagree on it if two put it in opposite orders, each by more than any stated margin, and it's otherwise too close to tell if one is within that margin. Signs are counted likewise. A percentage is null where the mean size is within the margin. Agreement between methods doesn't show that they're right.", "quantities": [{"quantity": "the top above the free molecule, in eV", "methods_and_checks": ["Plane-wave PAW DFT. rev-vdW-DF2 made the structures and vibrations, from starts that learned potentials proposed, and r²SCAN+rVV10, optB88-vdW and RPBE are single points on those structures. optB88-vdW is close kin to rev-vdW-DF2, so their agreement shows little. RPBE has no dispersion, so it binds large fragments too weakly, to the slab and to each other. A star marks what is adsorbed. Energies are electronic, with no zero-point energy unless they say so. PET-MAD ran with D3 dispersion. A covered cell keeps its whole layer, and no barrier to getting through that is counted. Against 15 barriers of small molecules on Ru, Rh, Ir and NiAl, derived from measurements (three are those of functionals that match molecular beams, one of them RPBE), the mean absolute error was 0.41 eV (46% of the mean size) in rev-vdW-DF2, 0.50 (55%) in r²SCAN+rVV10, 0.35 (39%) in optB88-vdW and 0.16 (18%) in RPBE. On average rev-vdW-DF2 put the 7 from the gas 0.56 eV (77%) too low, the 5 splittings on the surface 0.29 eV (31%) too low and the 3 recombinations 0.28 eV (22%) too high. In rev-vdW-DF2, 29 differences between them of over 0.2 eV (0.87 on average) were 58% off, and 86% had the right sign. So rev-vdW-DF2 missed our pass mark (0.2 eV and 25%, with differences under 50% off and 85% right in sign). RPBE met it. Trends between faces are barely tested. No measured case had a halogen, a precursor or a large ligand, or was on Mo or a silicide. That check is of clean faces. Among spectators only two values were checked, water's binding among O on Ru and CO's barrier to burning among O on Rh (with 0.44 of a layer, against the measured 0.5), and the mean absolute error was 0.18 eV (20% of the mean size) in rev-vdW-DF2, 0.33 (37%) in r²SCAN+rVV10, 0.18 (21%) in optB88-vdW and 0.27 (30%) in RPBE. These are too few for a pass."], "members": [{"member": "none", "note": "The saddle's mode hardly changes the reacting Ir–F distance, so it's mainly another motion, such as a turn, a slide or an approach to the slab.", "rev-vdW-DF2": -4.21, "r²SCAN+rVV10": -4.66, "optB88-vdW": -4.45, "RPBE": -3.12}, {"member": "N(CH3)2*, 6 in the cell, or 3.8 a nm²", "note": "Its own record lists doubts. ", "rev-vdW-DF2": -4.28, "r²SCAN+rVV10": -4.81, "optB88-vdW": -4.74, "RPBE": -2.4}, {"member": "CH3*, 12 in the cell, or 7.6 a nm²", "note": "Its own record lists doubts. ", "rev-vdW-DF2": -2.75, "r²SCAN+rVV10": -3.32, "optB88-vdW": -2.93, "RPBE": -0.34}, {"member": "Cl*, 12 in the cell, or 7.6 a nm²", "note": "The saddle's mode hardly changes the reacting Ir–F distance, so it's mainly another motion, such as a turn, a slide or an approach to the slab. Its own record lists doubts. ", "rev-vdW-DF2": -2.07, "r²SCAN+rVV10": -2.44, "optB88-vdW": -2.3, "RPBE": -0.01}, {"member": "I*, 12 in the cell, or 7.6 a nm²", "note": "Its own record lists doubts. ", "rev-vdW-DF2": -2.22, "r²SCAN+rVV10": -2.64, "optB88-vdW": -2.25, "RPBE": -0.35}, {"member": "Si*, 12 in the cell, or 7.6 a nm²", "note": "Its own record lists doubts.", "rev-vdW-DF2": -5.8, "r²SCAN+rVV10": -6.37, "optB88-vdW": -6.12, "RPBE": -4.55}, {"member": "H*, 16 in the cell, or 10.2 a nm²", "note": "On the lowest proposed path DFT found no saddle, and its start relaxed straight to the products. Its own record lists doubts. ", "rev-vdW-DF2": -4.12, "r²SCAN+rVV10": -4.65, "optB88-vdW": -4.25, "RPBE": -2.69}, {"member": "Ir*, 30 in the cell, or 19.1 a nm²", "note": "Its own record lists doubts.", "rev-vdW-DF2": -2.33, "r²SCAN+rVV10": -2.7, "optB88-vdW": -2.54, "RPBE": -1.36}], "agreement": {"margin": 0.05, "all methods but RPBE": {"on_each_member's_sign": {"agree": 8, "disagree": 0}, "on_each_pair's_order": {"agree": 26, "disagree": 0, "too_close_to_tell": 2}}, "all methods": {"on_each_member's_sign": {"agree": 7, "disagree": 0, "too_close_to_tell": 1}, "on_each_pair's_order": {"agree": 22, "disagree": 3, "too_close_to_tell": 3}}, "r²SCAN+rVV10 against rev-vdW-DF2": {"on_each_member's_sign": {"agree": 8, "disagree": 0}, "on_each_pair's_order": {"agree": 27, "disagree": 0, "too_close_to_tell": 1}, "mean_difference": -0.476, "mean_absolute_difference_as_percent_of_the_mean_size": 13.7, "mean_absolute_difference_in_changes_between_members_as_percent_of_their_mean_size": 6.5}, "optB88-vdW against rev-vdW-DF2": {"on_each_member's_sign": {"agree": 8, "disagree": 0}, "on_each_pair's_order": {"agree": 27, "disagree": 0, "too_close_to_tell": 1}, "mean_difference": -0.225, "mean_absolute_difference_as_percent_of_the_mean_size": 6.5, "mean_absolute_difference_in_changes_between_members_as_percent_of_their_mean_size": 9.6}, "RPBE against rev-vdW-DF2": {"on_each_member's_sign": {"agree": 7, "disagree": 0, "too_close_to_tell": 1}, "on_each_pair's_order": {"agree": 24, "disagree": 3, "too_close_to_tell": 1}, "mean_difference": 1.62, "mean_absolute_difference_as_percent_of_the_mean_size": 46.7, "mean_absolute_difference_in_changes_between_members_as_percent_of_their_mean_size": 39.8}}}]}